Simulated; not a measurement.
{"formula": "AgSiBO4", "space_group": "I-4", "property": "spin–orbit splittings at the band edges", "method": {"name": "r²SCAN with spin–orbit coupling", "program": "dft", "known_error": "In our tests on 11 semiconductors with no atom heavier than tellurium, r²SCAN's split-off energies were typically 5% under the measured ones (in Carrier and Wei, arXiv:cond-mat/0403409), while its gaps are usually too narrow, and its spin splittings have had only one test against measurement (Sakano et al., arXiv:1205.3005)."}, "notes": ["The bands, and so the gap, were made self-consistent with spin–orbit coupling, with no atom moved.", "Coordinates of k are in the reciprocal axes of the conventional cell.", "The remaining notes are on the crystal's structure and ground state.", "r²SCAN puts Cu's and Ag's filled d levels too high, so such a compound's gap is typically 0.8 to 1.5 eV too narrow, and can close."], "structure": {"cell": {"a": 4.757, "c": 6.935}, "sites": [["Ag", "2a", 0, 0, 0], ["Si", "2b", 0, 0, 0.5], ["B", "2c", 0, 0.5, 0.25], ["O", "8g", 0.1022, 0.2649, 0.3692]], "relaxed_in": "r²SCAN", "starting_structure": "a calculated one from the Alexandria database"}, "values": {"r²SCAN_gap_without_the_coupling_eV": 3.08, "r²SCAN_gap_with_the_coupling_eV": 3.01, "valence_top_at": "near k = (0.12, 0.63, 0)", "conduction_bottom_at": "Γ", "valence_spin_splitting_meV": 66, "conduction_spin_splitting_meV": 0, "conduction_spin_splitting_coefficient_α_eV_Å": "under 0.05"}, "ground_state": {"method": "r²SCAN", "program": "dft", "energy_above_hull_meV_per_atom": 40, "magnetic_order": "none"}, "notes_on_the_results": {"notes": ["Without the coupling, neither edge is a threefold level that lies clear of the other bands, so no split-off energy is given.", "Spins at the valence edge: the band's two branches lie 66 meV apart. The edge is a valley away from the k-points at which time reversal makes them meet, so it has no linear coefficient. Of such points the band comes nearest to the edge at the zone-boundary point k = (0.5, 0, 0.5), 30 meV lower, near which its branches part by 2αk, with α of 0.11 eV Å roughly along [1 2 −3], under 0.05 roughly along [0 3 1], and next to nothing at right angles to both.", "Spins at the conduction edge: the band's two branches lie within 1 meV of each other. Near Γ they have no splitting that is linear in k, or one with a coefficient under 0.05 eV Å. The fit gives about 0.005, which is too small to be resolved here."]}, "run_times": {"this_property": ["r²SCAN+SOC single point with band energies (7 atoms, 5×5×5 k-mesh, with a search for the band edges over many further k-points): 9 s on 16 vCPUs (AMD EPYC)."]}}